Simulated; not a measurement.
{"compound": "Rh2(cod)2Cl2", "formula": "C16H24Cl2Rh2", "g_per_mol": 493.1, "ligands_with_charges_guessed_from_their_bond_lengths": {"cod": "C1CC=CCCC=C1, bound by 4 C", "Cl": "[Cl-], bound by 1 Cl to 2 metal atoms"}, "crystal": "The start is a measured structure (at 300 K, Fernando et al., 2021, doi:10.1021/acs.jpca.1c05759; COD 1564536). As it's used here, it's in P2_1/c and is made of molecules, with 4 C16H24Cl2Rh2 in a primitive cell.", "method": "Plane-wave PAW DFT in VASP 6.6.1, at 520 eV, without spin–orbit coupling. rev-vdW-DF2 relaxed the crystal, with its cell and in its starting symmetry unless a mode at Γ proved clearly unstable, and the free molecule. r²SCAN-D4, r²SCAN+rVV10 and, in all but the dearest crystals, PBE0-D4 are single points on those structures. The compound is taken to stay this crystal and to evaporate whole: melting, other crystal forms, the loss of a ligand and decomposition weren't calculated, so a value doesn't show that it can be sublimed. Each molecule is in a cube that keeps it over 9 Å from its images, with a dipole correction. The crystal's k-mesh is 2×2×1 for its energies, in a primitive cell of 7.3×8.8×25.2 Å, and repeats over at least 10.5 Å for its relaxation. PBE0's exact exchange is cut off at 7 Å in both phases. No other size of molecule was tried in the vapour. Its vibrations weren't calculated, so it has no vapour pressure, and the crystal's stability is untested.", "known_errors": ["In a check against measurements, rev-vdW-DF2 met our marks for enthalpies and temperatures, but missed our mark for changes between like compounds. They're mostly halides, carbonyls, cyclopentadienyls and β-diketonates, with no amide or alkoxide. Some vibrations, single points and gases' shapes were redone after its first scores.", "On 69 measured crystals the enthalpy's mean error was 13% in rev-vdW-DF2, 13% in r²SCAN-D4, 19% in r²SCAN+rVV10 and 11% in PBE0-D4, with biases of +8%, +3%, +17% and +3%. Part of that is the measurements', as two of one compound differ by 13% on average, in the 39 that have several. In rev-vdW-DF2 the change between 92 like pairs was off by 14 kJ/mol (81% of its mean size), with the right sign in 40 of the 53 changes of 10 kJ/mol or more.", "On 29, the kelvins at which a measured pressure is reached were off by 8%, 12%, 8% and 12%, in that order of methods, and the pressures by a mean 1.0, 1.6, 1.0 and 1.7 powers of ten. For the 16 metal-organics, hypothetical packings included, log10 of the calculated pressure over the measured one averaged +1.2, +1.9, +0.1 and +2.4, and 9 M(acac)3's entropies of sublimation were 12 to 20% too high, which r²SCAN+rVV10's high enthalpies offset.", "Hypothetical packings were off by 24% in 25 enthalpies and 15% in 6 temperatures, in rev-vdW-DF2. The worst temperature, ZrBr4's, was off by -44%.", "A second DFT program, our DFT code, repeated 44 early crystals' static energies on the same structures. It differed by a mean 1.5% in r²SCAN+rVV10, but was always lower in rev-vdW-DF2: by 4 to 7% for compounds with carbon, and by up to 18% for halides.", "In small crystals, 680 eV (six tested) or finer grids (five) moved the static energies by 0.6% at most. Another 3 Å on the least vacuum and the mesh's least repeat (eleven) moved them by up to 0.3%, or 2% in SbI3. A larger cell for the vibrations moved six crystals' entropies by up to 1.6%, and their lowest optical modes by up to 7%, but in 39 whose first cell had forces of over 0.04 eV/Å it moved the entropy by up to 6%, and in 17 of those a low mode by 10 to 58%. ", "For a random 30 early molecules of over 35 atoms, a longer search of the gas's shapes, from another seed, gained at most 0.6 kJ/mol (0.3% of the static energy). "], "spin": {"net_unpaired_electrons": "0", "about": "No other spin of the crystal's own molecule was calculated. The monomer's spin was chosen separately."}, "sublimation": [{"change": "Rh2(cod)2Cl2, crystal → Rh2(cod)2Cl2, gas", "static_energy_kJ_per_mol": {"rev-vdW-DF2": 135.0, "r²SCAN-D4": 133.0, "r²SCAN+rVV10": 148.0, "PBE0-D4": 135.7, "range": "15.0 kJ/mol, 11% of their mean size"}, "enthalpy_at_298_K_kJ_per_mol_guessed_as_2RT_less": {"rev-vdW-DF2": 130.0, "r²SCAN-D4": 128.1, "r²SCAN+rVV10": 143.1, "PBE0-D4": 130.8, "range": "15.0 kJ/mol, 11% of their mean size"}}, {"change": "1/2 Rh2(cod)2Cl2, crystal → RhC8ClH12 (the monomer), gas", "static_energy_kJ_per_mol": {"rev-vdW-DF2": 182.0, "r²SCAN-D4": 183.5, "r²SCAN+rVV10": 193.9, "PBE0-D4": 184.9, "range": "11.9 kJ/mol, 6% of their mean size"}, "enthalpy_at_298_K_kJ_per_mol_guessed_as_2RT_less": {"rev-vdW-DF2": 177.0, "r²SCAN-D4": 178.6, "r²SCAN+rVV10": 188.9, "PBE0-D4": 179.9, "range": "11.9 kJ/mol, 7% of their mean size"}}], "parts_of_the_first_static_energy_kJ_per_mol": {"parting_the_rigid_molecules_in_rev-vdW-DF2": 152.9, "their_relaxing_in_the_gas_in_rev-vdW-DF2": -17.9, "the_D4_term_of_r²SCAN-D4": 90.1, "the_D4_term_of_PBE0-D4": 147.6}, "in_rev-vdW-DF2": {"mean_bonds_Å": {"measured": {"Rh–Cl": 2.406, "Rh–C": 2.098}, "relaxed_crystal": {"Rh–Cl": 2.408, "Rh–C": 2.108}, "gas": {"Rh–Cl": 2.392, "Rh–C": 2.11}}, "crystal": {"density_g_per_cm3": 2.03, "short_contacts_between_molecules_Å": {"C···H": 2.43, "Cl···H": 2.65, "H···H": 2.26, "Rh···C": 3.71}, "space_group": "P2_1/c", "hall_symbol": "-P 2ybc", "cell_Å_and_degrees": [7.252, 25.164, 11.345, 90.0, 128.803, 90.0], "fractional_sites": "Rh 0.0187 0.4144 0.1440; Rh 0.9665 0.3228 0.8921; Cl 0.7079 0.3658 0.9252; Cl 0.2869 0.3596 0.1374; C 0.9213 0.4521 0.3558; C 0.9018 0.5293 0.1317; C 0.1775 0.4309 0.4562; C 0.1622 0.5270 0.2755; C 0.0291 0.3288 0.6552; C 0.0625 0.2196 0.7958; C 0.7738 0.3077 0.5653; C 0.8183 0.2133 0.7568; C 0.7912 0.4400 0.1894; C 0.7808 0.4759 0.0890; C 0.2822 0.4305 0.3752; C 0.2723 0.4734 0.2904; C 0.1751 0.3187 0.8233; C 0.1887 0.2694 0.8882; C 0.6909 0.3101 0.6596; C 0.7088 0.2663 0.7451; H 0.9192 0.4953 0.3709; H 0.8245 0.4338 0.3913; H 0.8959 0.5427 0.0367; H 0.8013 0.5595 0.1422; H 0.1785 0.3896 0.4896; H 0.2922 0.4537 0.5634; H 0.1798 0.5349 0.3779; H 0.2608 0.5589 0.2699; H 0.0247 0.3721 0.6384; H 0.1179 0.3111 0.6127; H 0.0458 0.2202 0.6922; H 0.1723 0.1845 0.8597; H 0.7611 0.2665 0.5277; H 0.6535 0.3312 0.4610; H 0.6979 0.1904 0.6506; H 0.8359 0.1898 0.8452; H 0.6490 0.4105 0.1398; H 0.6299 0.4716 0.9681; H 0.4240 0.4013 0.4188; H 0.4039 0.4735 0.2717; H 0.3214 0.3466 0.8953; H 0.3428 0.2628 0.0064; H 0.5540 0.3399 0.6245; H 0.5831 0.2648 0.7688"}, "gas": {"Rh2(cod)2Cl2": {"search": "The learned potential OrbMol-v2 relaxed 8 shaken starts, with any groups turned, and no other isomer tried. DFT relaxed the shape that it has in the crystal's start, and the potential's lowest. The second ended lower, by 0.4 kJ/mol.", "ligand_atoms_at_bonding_distance": "Rh has 4 C and 2 Cl (×2)", "dipole_D": 3.5, "structure_Å": "Rh 0.988 0.483 -1.028; Rh -0.391 -1.007 1.048; Cl 0.318 -1.814 -1.088; Cl 1.795 -0.039 1.162; C -0.809 2.483 -2.481; C 1.980 1.603 -3.616; C -0.482 3.083 -1.100; C 2.241 2.761 -2.633; C -1.474 -2.047 3.634; C -2.664 0.562 2.359; C -2.549 -2.491 2.622; C -3.161 0.111 0.972; C -0.340 1.039 -2.580; C 0.912 0.652 -3.122; C 0.783 2.507 -0.504; C 2.011 2.330 -1.191; C -0.651 -0.881 3.131; C -1.176 0.290 2.527; C -2.094 -2.258 1.188; C -2.402 -1.088 0.447; H -0.351 3.080 -3.285; H -1.896 2.525 -2.651; H 2.909 1.022 -3.739; H 1.723 1.989 -4.623; H -1.307 2.853 -0.404; H -0.422 4.189 -1.151; H 1.602 3.627 -2.869; H 3.279 3.110 -2.747; H -0.783 -2.886 3.814; H -1.930 -1.808 4.616; H -3.228 0.058 3.160; H -2.854 1.639 2.485; H -3.499 -1.964 2.802; H -2.764 -3.562 2.765; H -4.250 -0.092 0.987; H -3.012 0.934 0.252; H -1.134 0.283 -2.595; H 0.980 -0.363 -3.532; H 0.836 2.562 0.590; H 2.912 2.251 -0.571; H 0.347 -0.800 3.578; H -0.531 1.176 2.536; H -1.874 -3.161 0.607; H -2.407 -1.185 -0.645"}, "RhC8ClH12 (the monomer)": {"search": "The learned potential OrbMol-v2 relaxed 16 shaken starts, with its groups turned and its ligands swung about the metal. DFT relaxed the shape that it has in the crystal's start, and the potential's lowest. They ended within 0.3 kJ/mol. A longer search with the potential, from another seed, then proposed a form. DFT relaxed that, which gained under 0.3 kJ/mol, if anything.", "net_unpaired_electrons": 0, "ligand_atoms_at_bonding_distance": "Rh has 4 C and 1 Cl", "dipole_D": 4.99, "structure_Å": "Rh -0.012 0.446 0.451; Cl 1.840 1.235 1.496; C -1.263 0.382 -2.269; C -1.564 -2.065 -0.360; C 0.022 -0.453 -2.441; C -0.116 -2.487 -0.039; C -1.693 0.475 -0.817; C -1.815 -0.625 0.062; C 0.905 -0.375 -1.201; C 0.851 -1.329 -0.124; H -2.080 -0.020 -2.899; H -1.075 1.406 -2.626; H -2.266 -2.731 0.165; H -1.777 -2.182 -1.434; H 0.585 -0.085 -3.311; H -0.218 -1.507 -2.653; H 0.217 -3.313 -0.699; H -0.069 -2.882 0.989; H -2.259 1.383 -0.563; H -2.452 -0.492 0.946; H 1.863 0.142 -1.336; H 1.777 -1.463 0.450"}}}, "run_times": ["r²SCAN single point on a molecule, to choose its spin, in VASP, 3 runs (22 to 44 atoms): 44 to 102 s each on 16 vCPUs (AMD EPYC, Intel Xeon).", "rev-vdW-DF2 relaxation of a crystal and its cell in VASP (176 atoms): 6,037 s on 16 vCPUs (AMD EPYC).", "single points on a crystal, up to r²SCAN+rVV10, in VASP (176 atoms): 1,447 s on 16 vCPUs (AMD EPYC).", "single points on a crystal, up to PBE0, in VASP (176 atoms): 5,360 s on 32 vCPUs (AMD EPYC).", "rev-vdW-DF2 single point on a molecule in its crystal's shape, in VASP (44 atoms): 226 s on 16 vCPUs (AMD EPYC).", "a search of a molecule's shapes, with the learned potential OrbMol-v2, 3 runs (22 to 44 atoms): 25 to 40 s each on 8 vCPUs (Intel Xeon).", "rev-vdW-DF2 relaxation of a molecule in VASP, 5 runs (22 to 44 atoms): 175 to 8,396 s each on 16 vCPUs (AMD EPYC, Intel Xeon).", "single points on a molecule, up to r²SCAN+rVV10, in VASP, 2 runs (22 to 44 atoms): 195 to 668 s each on 16 vCPUs (AMD EPYC, Intel Xeon).", "single points on a molecule, up to PBE0, in VASP, 2 runs (22 to 44 atoms): 121 to 640 s each on 16 vCPUs (AMD EPYC)."]}